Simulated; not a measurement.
{"formula": "MgCdSe2", "space_group": "P-4m2", "property": "point defect", "of": {"defect": "Cd on Mg's site"}, "method": {"name": "r²SCAN+rVV10 supercell at one k-point, searched from several starting structures in PBEsol, corrected for its size, and set against HSE06's band edges", "program": "VASP 6.6.1, with our DFT code for the band edges and the permittivity, and pydefect 0.10.1 for the correction", "known_error": "This sort of defect wasn't checked systematically, but donors' levels deeper than 0.1 eV were 0.4 eV from measured ones on average, and anion vacancies' 0.6 eV; formation energies were 0.5 eV off for Schottky and Frenkel pairs, nearly all in halides, and a like calculation of neutral oxygen vacancies was 0.8 eV off."}, "notes": ["Charges from +2 to −2 were calculated, in a supercell of 48 atoms whose images lie 11.3 Å apart. There, at one k-point, VASP relaxed 14 defect structures with PBEsol, and then, with r²SCAN+rVV10, the best at each charge that the defect held. A relaxation stops, often at its first step in the second functional, once it is predicted to gain under 4 meV more in the first or 8 meV in the second, and that gain is counted. One that runs out of steps may have up to 50 meV left. The size correction (after Kumagai and Oba) uses a static permittivity of 7.9 to 8.1 by axis.", "An electron that might trap itself beside it wasn't sought. Only the nearest neighbours are listed, so longer bonds may be left out. HSE06 often makes so wide a gap too narrow, by a few tenths of an eV or, in the widest, by over 2 eV, so levels may lie further from one edge or both than is given, and one just inside the true gap may be missed. The edges' error also passes into the formation energies of charged states, and of those with a shallow or localised carrier.", "The remaining notes are on the crystal's structure and ground state.", "The gap in r²SCAN+rVV10 is typically 20 to 30% too narrow, by our tests."], "structure": {"cell": {"a": 4.259, "c": 5.991}, "sites": [["Mg", "1a", 0, 0, 0], ["Cd", "1c", 0.5, 0.5, 0.5], ["Se", "2g", 0, 0.5, 0.2388]], "relaxed_in": "r²SCAN+rVV10", "starting_structure": "a calculated one, made by putting other elements into a structure from the Materials Project or the Crystallography Open Database and relaxing it with the learned potential PET-OMat"}, "values": {"host_band_gap_eV": 2.49, "stable_charges": [0], "transition_levels": [], "formation_energy_with_fermi_level_at_valence_band_top_eV": {"+2": 0.78, "0": 0.0}, "formation_energy_with_fermi_level_in_mid_gap_eV": 0.0, "growth_for_these_energies": {"favours_the_defect": "most", "chemical_potentials_from_elements_at_0_K_eV": {"Cd": 0.0, "Mg": -1.49}, "in_equilibrium_with": ["the phases into which the crystal would decompose, in its place", "solid CdSe from the Materials Project"]}}, "ground_state": {"method": "r²SCAN+rVV10", "program": "our DFT code", "energy_above_hull_meV_per_atom": 14, "magnetic_order": "none"}, "notes_on_the_results": {"notes": ["Aligned by the mean electrostatic potential, HSE06's valence-band top lies 0.30 eV below r²SCAN+rVV10's, and its conduction-band bottom 0.17 eV above r²SCAN+rVV10's, whose gap is 2.02 eV with the supercell's settings. Unless it is said below, a deep level stays put while those edges move, so its depth changes by that edge's shift.", "The defect is neutral at every Fermi level, with no level in the gap. No positive state was found to be stable in the gap (though the crossing (+2/0) lies only 0.39 eV inside the valence band).", "At a charge of 0, it has 4 Se at 2.65 Å, where Mg had 4 Se at 2.57 Å.", "At a charge of +2 it or the atoms near it can rearrange, but the best such structure that was found misses being stable by 0.78 eV where it comes nearest: it has 4 Se at 2.53 to 2.77 Å, where Mg had 4 Se at 2.57 Å, and lies 0.7 Å off the site, and 2 Se atoms have moved 0.9 Å off their sites.", "These energies put the crystal 14 meV per atom above its competing phases, which is within the functional's error, so the chemical potentials are those at which those phases coexist."]}, "run_times": {"this_property": ["Our DFT code, r²SCAN single point, 2 runs (4 atoms): 3 s (96 k-points) and 7 s (360 k-points) on 4 vCPUs (Intel Xeon).", "Our DFT code, r²SCAN single point with band energies, 3 runs (4 atoms): from 4 s (96 k-points, bands at 3 k-points) to 7 s (96 k-points, bands at 78 k-points) on 4 vCPUs (Intel Xeon), summing to 16 s.", "Our DFT code, HSE06 single point (4 atoms, 108 k-points): 14 s on 16 vCPUs (Intel Xeon).", "Our DFT code, r²SCAN DFPT Γ-point phonons, permittivity and Born charges with their ground state (4 atoms, 150 k-points, 600-point k-mesh for the field's response in a reduced basis): 3.1 min on 4 vCPUs (Intel Xeon).", "pydefect, finite-size charge corrections, 14 runs: 2 s each on 4 vCPUs, summing to 28 s.", "Its runs, timed or not, include those on the perfect crystal, and any on an element, but not those behind its hull of competing phases."]}}